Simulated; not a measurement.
{"formula": "NaYTe4O10", "space_group": "P4_2/nbc", "property": "the gap and the moments in a hybrid functional", "method": {"name": "a hybrid functional, starting from the crystal as relaxed in r²SCAN", "program": "dft", "settings": {"hybrid": "PBE0"}, "run_in": "PBE0", "as_run": ["The DFT code calculated the crystal as relaxed in r²SCAN, with no atom moved, in PBE0, which has 25% exact exchange at every range, with the rest of exchange and correlation from PBE."], "in_general": "Bands and any moments are made self-consistent in the hybrid from the ground state's magnetic order, with atoms held and without spin–orbit coupling. The less a crystal screens, the more exact exchange it needs. In our tests against 125 nonmagnetic solids' measured gaps, HSE06 was mostly nearer where PBE0 gave under 5 eV, which averaged 0.5 too wide. PBE0 was nearer above. Beyond 6.5 eV both fell short. The DFT code gives the levels and the moments, and our own scripts find the band edges among them."}, "notes": ["The DFT code calculated the crystal as relaxed in r²SCAN, with no atom moved, in PBE0, which has 25% exact exchange at every range, with the rest of exchange and correlation from PBE."], "values": {"band_gap_by_PBE0_in_eV": 5.23}, "structure": {"origin_choice": 2, "cell": {"a": 8.987, "c": 13.429}, "sites": [["Na", "4c", 0.25, 0.25, 0.25], ["Y", "4a", 0.25, 0.25, 0], ["Te", "16k", 0.0343, 0.5574, 0.1208], ["O", "8j", 0.5473, 0.5473, 0.25], ["O", "16k", 0.0299, 0.1245, 0.9477], ["O", "16k", 0.0936, 0.1695, 0.3716]], "relaxed_in": "r²SCAN", "starting_structure": "a measured one from the Crystallography Open Database"}, "notes_on_the_results": {"notes": ["Band gap (PBE0): 5.23 eV, direct, at Γ. The valence bands are as high at a point near k = (0, 0, 0.22), to within 0.01 eV. r²SCAN's own gap is 3.74 eV, and direct. Here k is in the reciprocal axes of the conventional cell."]}, "run_times": {"this_calculation": ["PBE0 single point with band energies (64 atoms, 8 k-points, bands at 4 k-points): 82 s on 32 vCPUs (AMD EPYC)."]}}